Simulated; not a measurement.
{"formula": "Sc6Te3SeS2", "space_group": "C2/m", "property": "optical response and colour of a metal", "method": {"name": "r²SCAN", "program": "dft", "known_error": "In our tests on 21 metals, its reflectance near 633 nm missed the measured one by 4 percentage points in the median, but by 19 to 28 in copper, TiN and AuAl₂, and in an earlier test by 38 in VN."}, "notes": ["The spectrum is that of independent particles, without local fields or spin–orbit coupling. The free electrons' damping isn't calculated, but taken as 0.1 eV. The transitions between bands are smeared by 0.1 eV, and their lifetimes, which would smooth peaks and dips, are left out.", "A reflectance is a flat surface's at normal incidence, and the colour is that of its mirror reflection in daylight. They and ε are means over polarisations. The film is free-standing and has that mean ε, and the sunlight is AM1.5G. The sphere is far smaller than the wavelength, and a value for a range is a mean over photon energy. The dip is the lowest clear local minimum from 390 to 750 nm, and its place is only rough.", "The lowest plasmon is taken as the first energy at which ε₁ rises through zero with an ε₂ under 2, or under 5 if that zero is sharp. The strongest peak of energy loss can lie far higher. Over 8 eV ε₁ often grazes zero, so the plasmon can be many eV wide, and another zero could have counted. Its energy hasn't been tested against measurement."], "values": {"unscreened_plasma_energy_of_free_electrons_eV": 2.34, "least_unscreened_plasma_energy_over_polarisations_eV": 1.05, "polarisation_of_plasmon_and_onset": "in the direction in which the crystal conducts best", "lowest_plasmon_eV": 17.85, "interband_onset_eV": null, "reflectance_percent": {"450 nm": 24, "550 nm": 37, "633 nm": 45, "650 nm": 45}, "permittivity_at_633_nm": {"ε1": -0.17, "ε2": 13}, "dip_in_reflectance": {"wavelength_nm": 440, "reflectance_percent": 24}, "interband_ε2": {"0.5 eV": 37, "0.75 eV": 27, "1 eV": 16, "1.25 eV": 11, "1.5 eV": 12, "2 eV": 12, "3 eV": 5.4, "5 eV": 7.8}, "plasmonic_quality_−ε1/ε2_at_633_nm": 0.01, "colour_CIELAB": {"L*": 67, "a*": 4, "b*": 17, "C*": 18}, "sunlight_absorbed_by_an_opaque_piece_percent": 54, "daylight_through_a_10_nm_film_percent": 46, "width_of_hyperbolic_range_eV": 0.11, "absorption_of_a_small_sphere_in_water_um2_per_um3": {"400 to 700 nm": 21, "700 to 1350 nm": 9.4}, "mean_interband_ε2_from_800_to_2500_nm": 19}, "structure": {"cell": {"a": 6.792, "b": 11.76, "c": 6.929, "beta": 109.02}, "sites": [["Sc", "4i", 0.2149, 0, 0.6999], ["Sc", "8j", 0.2438, 0.3244, 0.7038], ["Te", "2a", 0, 0, 0], ["Te", "4g", 0, 0.3379, 0], ["Se", "2d", 0, 0.5, 0.5], ["S", "4h", 0, 0.1674, 0.5]], "relaxed_in": "r²SCAN", "starting_structure": "a calculated one from the Alexandria database"}, "ground_state": {"method": "r²SCAN", "program": "dft", "energy_above_hull_meV_per_atom": 51, "magnetic_order": "none"}, "notes_on_the_results": {"notes": ["The free electrons' plasma energy is 2.34 eV (2.8 along a, 2.7 along b and 1.1 perpendicular to the ab plane). The plasmon is given for light polarised in the direction in which the crystal conducts best. That polarisation's ε₁ first rises through zero at 2.18 eV, but with an ε₂ of 6.1 that is too damped to count as a plasmon. The lowest zero that is sharp, or has little loss, is the plasmon at 17.85 eV.", "Up to 8 eV, the mean ε₂ of the transitions between bands has local peaks of 14 at 1.8 eV and 8.0 at 4.2 eV. For light polarised in the direction in which the crystal conducts best, the ε₂ of the transitions between bands is already over 1 at 0.3 eV, the lowest energy that is looked at, so no onset is given. A clear window, in which it stays under 1 just above the plasmon, is looked for only where the plasmon lies under 5 eV.", "At 633 nm, by axis, ε is −0.96 + 11i at 27° from a, −0.44 + 7.8i along b and 0.90 + 19i at 46° from c. Depending on the polarisation, the reflectance runs from 39 to 55%, a contrast of 16 points.", "Between 0.5 and 5 eV, a small sphere of it in water absorbs with its most prominent peak at 2.36 eV, where its cross-section for each volume is 26 μm² per μm³ and ε is 0.93 + 5.1i for the polarisation that absorbs most. By 5 eV that cross-section has risen further, to 42. The sphere's plasmon needs ε₁ near −3.5 and a small ε₂.", "From 1.03 eV to 1.14 eV the crystal is hyperbolic: ε₁ is negative for one polarisation and positive for another, and in both larger in size than ε₂. The loss matters least at 1.08 eV, where ε is −16 + 15i along b and 20 + 7.9i perpendicular to the ab plane. Its lower end is set by the negative ε₁, and just beyond it ε is −19 + 19i along b. Its upper end is set by the negative ε₁, and just beyond it ε is −13 + 13i along b."]}, "run_times": {"this_property": ["r²SCAN single point with independent-particle optics (12 atoms, 252 k-points, 126-point k-mesh for the optics, 177 bands, k·p interpolation between the k-points): 50 s on 16 vCPUs (AMD EPYC)."]}}